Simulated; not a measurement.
{"material": "amorphous Hf₇₀La₂₃Si₇ oxynitride with 43% N", "nominal_atomic_percent": {"Hf": 27.44, "La": 9.01, "N": 26.15, "O": 34.66, "Si": 2.74}, "how_its_cells_were_made": "The learned potential PET-MAD-S 1.6 cooled 6 melts of about 100 atoms (starting temperature 4300 to 4500 K) at 95 to 99 K/ps, with its pressure corrected to DFT's, to 45% of their starting temperature, and then to 300 K in a few ps. VASP, in r²SCAN+rVV10 without spin, then relaxed each glass's atoms and volume at 0 K. Springs kept the hot anions from pairing. So fast a quench leaves more disorder than a real glass has, and the composition may really crystallise or unmix.", "cell": "Number 1 of 6. One cell's values scatter about the glass's.", "atoms_in_the_cell": {"Hf": 28, "La": 9, "N": 27, "O": 35, "Si": 3}, "structure": {"method": "A learned potential's quench, last relaxed in r²SCAN+rVV10 by our DFT code.", "cubic_cell_side_angstrom": 11.199, "positions_angstrom": {"Hf": [[10.7, 1.87, 7.4], [5.43, 8.48, 4.6], [7.15, 6.28, 2.55], [9.42, 4.44, 8.15], [4.38, 6.17, 1.7], [1.02, 5.72, 2.49], [11.02, 10.12, 6.16], [1.89, 4.21, 6.7], [8.76, 0.59, 4.71], [4.87, 5.56, 7.35], [5.96, 9.83, 1.84], [8.22, 8.76, 0.04], [3.61, 9.33, 11.15], [10.95, 6.57, 6.13], [2.84, 0.5, 2.42], [2.47, 1.13, 6.03], [1.63, 8.95, 3.45], [3.96, 3.87, 3.98], [7.63, 6.62, 6.13], [0.45, 8.38, 0.45], [11.06, 0.06, 1.96], [7.11, 2.81, 6.29], [5.35, 0.43, 5.15], [5.61, 7.18, 10.11], [9.88, 11.17, 10.1], [4.96, 1.76, 0.73], [6.97, 3.27, 3.23], [9.12, 8.06, 8.48]], "La": [[2.2, 6.34, 9.54], [1.84, 0.03, 9.13], [6.09, 10.24, 8.29], [1.1, 2.97, 0.17], [2.96, 8.35, 6.7], [9.5, 5.53, 0.32], [4.13, 2.5, 8.8], [10.71, 3.26, 4.12], [9.5, 8.48, 3.51]], "N": [[1.95, 9.9, 1.51], [0.43, 7.7, 2.47], [8.56, 2.44, 8.2], [4.43, 10.97, 1.22], [10.76, 11.18, 8.24], [9.28, 0.94, 2.64], [1.6, 2.13, 7.66], [4.32, 7.27, 8.43], [3.75, 7.24, 0.07], [6.19, 5.83, 0.58], [0.26, 10.42, 3.76], [8.49, 7.48, 1.59], [10.84, 4.04, 6.78], [9.29, 6.31, 7.48], [8.73, 1.44, 10.95], [5.6, 4.89, 3.15], [5.96, 8.99, 11.02], [3.16, 4.51, 8.3], [8.37, 2.78, 4.77], [6.89, 4.78, 6.8], [10.56, 1.09, 5.59], [6.25, 10.27, 3.82], [5.59, 2.54, 4.7], [2.89, 5.03, 2.48], [6.77, 1.91, 1.69], [4.26, 1.11, 6.88], [10.18, 9.89, 0.57]], "O": [[0.62, 5.39, 4.48], [9.15, 9.92, 5.36], [1.76, 8.85, 10.13], [5.75, 5.13, 9.25], [2.18, 2.9, 4.98], [7.22, 7.47, 4.22], [10.11, 7.74, 10.33], [7.69, 10.58, 1.16], [3.34, 0.2, 4.29], [8.4, 9.89, 9.41], [7.16, 0.65, 6.15], [11.06, 4.21, 1.87], [0.78, 6.23, 0.34], [4.92, 3.59, 11.08], [7.62, 3.82, 10.42], [3.66, 4.91, 5.71], [1.16, 1.63, 2.19], [0.35, 0.88, 10.9], [1.83, 10.47, 6.67], [10.53, 4.27, 9.8], [1.51, 6.29, 7.15], [10.76, 8.48, 7.4], [5.01, 9.73, 6.21], [8.31, 4.68, 2.47], [3.89, 2.28, 2.31], [5.45, 6.98, 5.97], [6.3, 1.56, 9.69], [7.72, 7.22, 9.9], [0.64, 8.27, 5.23], [3.98, 10.27, 9.4], [7.48, 8.31, 7.28], [9.36, 6.57, 4.88], [3.38, 8.35, 4.38], [3.06, 1.7, 10.72], [5.31, 7.86, 2.5]], "Si": [[8.15, 0.99, 1.32], [7.81, 2.25, 9.76], [6.16, 4.55, 10.7]]}}, "density": {"method": "The volume that VASP's r²SCAN+rVV10 gave after the learned potential's quench.", "known_error": "It was 4% from the measured density (root mean square) in 45 oxide glasses and dense films.", "g_per_cm3": 8.59}, "thermal_conductivity": {"method": "Calculated by the harmonic theory of Allen and Feldman, in r²SCAN+rVV10 without spin, by our plane-wave PAW DFT code. That relaxed the cell's atoms again at its volume, to 0.003 eV/Å, and found its force constants by perturbation theory, at 500 eV and Γ. They were interpolated to 4×4×4 wavevectors, with the long-ranged forces of the Born charges. A mode's diffusivity sums its couplings to the others by the heat flux, and we gave that sum's delta function a Gaussian's standard deviation of 1.1 meV, which is four spacings of the lower half of the modes. The modes have Bose–Einstein statistics, and the structure is frozen at every temperature. Anharmonicity, the long free paths of sound waves, any electrons' heat and a film's interfaces are left out.", "known_error": "It usually reads low, and it failed its check on films. For about 55 bulk oxide glasses at room temperature, it gave a median 0.8 of the measured value, and 0.65 to 1.1 for eight in ten. About a quarter of those were measured as diffusivities, which we multiplied by our own heat capacities. For 19 oxide and nitride films the median was 0.8 too, but that range was 0.5 to 1.6, and it predicted the changes between one laboratory's films no better than assuming none. In–Zn and In–Ga–Zn oxides read 0.45 to 0.75, and no oxide of Hf or Zr could be checked. Other temperatures are nearly unchecked, and the cold values can be much lower still, as Si₃N₄'s was at 100 K.", "at_300_k_w_per_m_k": 0.721, "along_x_y_and_z_at_300_k_w_per_m_k": [0.709, 0.754, 0.7], "by_temperature_w_per_m_k": {"100 K": 0.373, "150 K": 0.5, "200 K": 0.598, "250 K": 0.67, "300 K": 0.721, "400 K": 0.785, "500 K": 0.82, "600 K": 0.841}}, "dielectric_response": {"method": "Perturbation theory in r²SCAN+rVV10 by our DFT code, on a shifted 2×2×2 mesh, with the ions' part from the harmonic modes at Γ. One soft mode can dominate that part in a cell.", "known_error": "These weren't themselves checked against measurements. In 356 oxide cells both constants were a median 2% above those of a method in VASP, whose static constant erred by about 25% against measured oxides. That one was 1.6 to 1.8 times too high for five of nine films with much La or Zr, and only 0.4 to 0.6 of the four highest measured constants, those of Nb₂O₅, SrTa₂O₆, LaLuO₃ and a bismuth borate.", "electronic_dielectric_constant": 5.49, "static_dielectric_constant": 25.6, "mean_born_charges_e": {"Hf": 4.64, "La": 4.32, "N": -3.19, "O": -2.66, "Si": 3.58}}, "run_times": ["r²SCAN+rVV10 relaxation, perturbation theory with a field and Allen–Feldman sums in our DFT code (102 atoms): 930 s on 16 vCPUs (AMD EPYC)."]}